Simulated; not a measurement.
{"formula": "NaAg2InF8", "space_group": "I422", "property": "magnetic ground state among collinear orders", "method": {"name": "r²SCAN", "program": "dft", "known_error": "On insulators without a U in our tests, it told rightly whether a magnet has a net moment or is an antiferromagnet in 124 of 135, missed measured ordered moments by 0.4 μB on average, and gave an order to 9 of 22 that really have none. Its competing phases and elements may have used any of our builds. Put on one zero, their energies agreed within 0.13 meV per atom in nine of ten, but about one magnetic run in fifty ended in another state."}, "notes": ["The moments are spins alone, and a site's is that within a sphere whose radius is about 0.4 of its atom's shortest bond."], "caution": "Some of these results are doubtful; see the notes after them.", "structure": {"cell": {"a": 5.394, "c": 10.651}, "sites": [["Na", "2a", 0, 0, 0], ["Ag", "4d", 0, 0.5, 0.25], ["In", "2b", 0, 0, 0.5], ["F", "16k", 0.1841, 0.2868, 0.6139]], "relaxed_in": "r²SCAN", "starting_structure": "a calculated one, made by putting other elements into a structure from the Materials Project or the Crystallography Open Database and relaxing it with the learned potential PET-OMat"}, "values": {"magnetic_order": "antiferromagnetic", "kind_of_order_is_decided_in_this_method": true, "net_moment_μB_per_formula_unit": 0.0, "site_moments_μB": {"Ag": [0.58, -0.58], "F": [0.09, -0.09]}, "list_of_orders": [{"order": "the ground state's order (spins opposed in none of the Ag–Ag pairs at 3.81 Å and all at 5.33 Å)", "energy_meV_per_magnetic_atom": -6.5}, {"order": "spins opposed in all of the Ag–Ag pairs at 3.81 Å and none at 5.33 Å", "energy_meV_per_magnetic_atom": -5.1}, {"order": "spins opposed in half of the Ag–Ag pairs at 3.81 Å and half at 5.33 Å", "energy_meV_per_magnetic_atom": -2.6}, {"order": "spins opposed in half of the Ag–Ag pairs at 3.81 Å and all at 5.33 Å", "energy_meV_per_magnetic_atom": -2.6}, {"order": "parallel spins", "energy_meV_per_magnetic_atom": 0}]}, "ground_state": {"method": "r²SCAN", "program": "dft", "energy_above_hull_meV_per_atom": 6}, "notes_on_the_results": {"notes": ["By their coarse meshes of k-points, the list's energies can be several meV off.", "Spins are parallel out to 3.81 Å, and opposed in all of the Ag–Ag pairs at 5.33 Å and in none at 5.39 Å. The spins form alternating (001) layers, 5.3 Å apart.", "This is the lowest state found from eight collinear starts. The list's distances and energies, per Ag, are from rougher runs with fewer k-points, on the structure relaxed from parallel spins. With the full k-points, and relaxed only where that promised a gain, this state lies 6.5 meV per Ag below parallel spins. Relaxing this order promised next to no gain, so its structure is the one to which the parallel start relaxed. The list leaves out further states, from −2.5 up.", "Without a U, the gap in r²SCAN of a compound with moments on an open d shell can be several times too narrow."]}}